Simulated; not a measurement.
{"formula": "Ca2Pd2GaAl", "space_group": "Ibam", "property": "Bader charges", "method": {"name": "r²SCAN, with Bader's analysis of the density", "program": "our DFT code", "known_error": "In our tests on over 100 crystals, our DFT code's and VASP's mean charges of an element differed by 0.01 e in the median, and by about 0.3 e at most, in perchlorates, where our DFT code's match a calculation with all the electrons."}, "notes": ["A Bader charge is not an oxidation state: in a salt it's usually smaller, and in an alloy it also counts how the atoms share the space.", "Our own script averages the atoms' charges, and gives any maximum of the density on a bond between two like atoms of a non-metal or metalloid to those atoms.", "Electrons between the atoms, as in an electride, count as an atom's unless the density has a maximum there."], "structure": {"cell": {"a": 6.062, "b": 13.903, "c": 6.089}, "sites": [["Ca", "8j", 0.2441, 0.1722, 0], ["Pd", "8j", 0.2439, 0.4019, 0], ["Ga", "4a", 0, 0, 0.25], ["Al", "4b", 0.5, 0, 0.25]], "relaxed_in": "r²SCAN", "starting_structure": "a calculated one from the Alexandria database"}, "values": {"mean_charges_e": {"Ca": 1.36, "Pd": -2.15, "Ga": 0.1, "Al": 1.48}, "mean_basin_volumes_Å3": {"Ca": 15.5, "Pd": 35.1, "Ga": 17.2, "Al": 9.8}}, "ground_state": {"method": "r²SCAN", "program": "our DFT code", "energy_above_hull_meV_per_atom": 82, "magnetic_order": "none"}, "run_times": {"this_property": ["Our DFT code, r²SCAN single point with Bader charges (12 atoms, 432 k-points): 10 s on 16 vCPUs (AMD EPYC)."]}}